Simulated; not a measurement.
{"formula": "ZrO2", "space_group": "P2_1/c", "property": "relaxed structure and ground state", "method": {"name": "BLYP", "program": "dft", "in_general": "The crystal is relaxed with density functional theory in a plane-wave PAW code, using BLYP, a GGA functional, with spin. DFT starts from a learned potential's guess (PET-MAD or PET-OMat) where that lies near the starting structure, and from the starting structure too where the guess goes far. A few collinear magnetic orders are tried wherever a moment survives, and the relaxation keeps the starting symmetry unless such an order lowers it. All this is at 0 K, for perfectly ordered crystals, without zero-point energy, spin–orbit coupling, a Hubbard U or long-range dispersion forces."}, "values": {"volume_Å3_per_atom": 12.38, "density_g_per_cm3": 5.51, "formation_energy_eV_per_atom": -3.572, "band_gap_eV": 3.68, "least_direct_gap_eV": 3.72, "magnetic_order": "none"}, "structure": {"cell": {"a": 5.245, "b": 5.272, "c": 5.45, "beta": 99.6}, "sites": [["Zr", "4e", 0.2258, 0.0431, 0.2894], ["O", "4e", 0.047, 0.7439, 0.5282], ["O", "4e", 0.4378, 0.1801, 0.6443]], "relaxed_in": "BLYP", "starting_structure": "a measured one from the Crystallography Open Database", "before_relaxation": {"space_group": "P2_1/c", "cell": {"a": 5.148, "b": 5.21, "c": 5.316, "beta": 99.21}, "sites": [["Zr", "4e", 0.2247, 0.0399, 0.2909], ["O", "4e", 0.051, 0.7401, 0.522], ["O", "4e", 0.432, 0.171, 0.658]]}}, "measured": ["Measured at 298 K: a = 5.148 Å, b = 5.210 Å, c = 5.316 Å and β = 99.21° (Suzuki-Muresan et al., Journal of Applied Crystallography, 2010; COD 2300296). The relaxed volume is 5.6% larger. In the measured cell, the relaxed fractional coordinates put every atom within 0.10 Å of its measured place."], "notes_on_the_results": {"notes": ["Relaxed ZrO₂: space group P2_1/c, 12 atoms in the primitive cell, 12.38 Å³ per atom, 5.51 g/cm³", "Neighbours: Zr has 7 O at 2.07 to 2.34 Å. O1 has 4 Zr (2 at 2.18, 1 at 2.31 and 1 at 2.34 Å). O2 has 3 Zr (1 at 2.07, 1 at 2.10 and 1 at 2.19 Å). The shortest Zr–Zr distance is 3.40 Å.", "Formation energy: −3.572 eV per atom, from hcp Zr (space group P6_3/mmc) and O₂ molecules.", "Magnetism: no moments survive from a start with parallel spins.", "Band gap (BLYP): 3.68 eV, indirect, from Γ to the zone-boundary point k = (0.5, 0, 0). The least direct gap is 3.72 eV, at a point near k = (0.44, 0, 0.13). Here k is in the reciprocal axes of the conventional cell."]}, "run_times": {"this_calculation": ["BLYP single point, 2 runs (12 atoms): 13 s (280 k-points) and 16 s (72 k-points, spin-polarised) on 4 vCPUs (Intel Xeon).", "BLYP relaxation (12 atoms, 72 k-points, 11 steps): 47 s on 4 vCPUs (Intel Xeon).", "BLYP single point with band energies, 3 runs (12 atoms, 72 k-points): from 7 s (bands at 20 k-points) to 19 s (bands at 134 k-points) on 4 vCPUs (Intel Xeon), summing to 34 s.", "Together these used 7.3 vCPU-minutes."]}}